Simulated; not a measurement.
{"material": "amorphous SiO₂/largely crystalline HfO₂ with an oxide layer of 75% Ta and 25% Ce", "family": "dipole layers between amorphous silica and largely crystalline hafnia", "design": {"dopant": "Ce", "codopant": "Ta", "share": 75}, "added_cations_1e14_per_cm2": {"Ce": 1.81, "Ta": 5.44}, "method": "Learned potentials made this structure. NEP89 quenched the two films, and PET-MAD relaxed them, and then, with every mass set to 25 u, melted the middle of the stack at 5000 K, held it at 3200 K for 4.5 ps, cooled it to 1400 K in 9 ps and then to 100 K, and relaxed it. r²SCAN at 500 eV (PAW, Γ point, dipole correction) then relaxed it for up to 12 steps, towards 0.12 eV/Å. Atoms tagged 0 stayed where the potentials put them, and those tagged 2 moved as one body. The undoped stacks' and crystalline oxides' values were calculated beforehand in the DFT code, with the same PAW files. A threshold shift is the vacuum step of a blank, which is the same stack with a layer of HfO₂, less this stack's.", "check_against_measurements": "This method missed its check: for six elements, differences between mean shifts were 0.32 V off, where 0.25 was allowed and predicting no change gives 0.44. That supports a large change's direction, and not its size. The other quantities are unchecked. No measured shift was compared for Ce.", "limits": "There is no silicon channel, gate metal or fixed charge, and the layer was put at the interface by hand. The potentials have no explicit long-range electrostatics. PET-MAD's energies favour large dipoles more than r²SCAN's do, so it probably exaggerates differences between layers. The slab's free faces can set its gap. The melt's height is fixed by an assumed volume for each oxide, which the added thickness mostly repeats.", "note": "This is one small glass. Its step scatters from glass to glass by 0.6 to 1.2 V, depending on the layer, so only the mean of many is a prediction. A state's shares are as the DFT code divides it among the atoms, and another division would give other shares.", "zero_of_the_shifts": "The blank only adds HfO₂ to HfO₂, which should shift nothing, yet its vacuum step lies 0.26 ± 0.05 V from that of the stack with no layer, for an unknown cause. So the zero of these shifts is unsure by about that much, and those from the blank were mostly more negative than the measured ones.", "threshold_shift_of_all_cells_V": {"mean": -0.377, "standard_error": 0.063, "cells": 125, "mean_from_the_stack_with_no_layer": -0.113}, "r2SCAN": {"vacuum_step_hafnia_less_silica_eV": -2.002, "slab_gap_eV": 2.214, "highest_filled_state_shares": {"Si": 0.02, "O": 0.92, "Hf": 0.01, "Ta": 0.01, "Ce": 0.05}, "lowest_empty_state_shares": {"Si": 0.0, "O": 0.03, "Hf": 0.0, "Ta": 0.0, "Ce": 0.96}, "threshold_shift_V": 1.38, "largest_force_left_eV_per_angstrom": 1.067, "dopants": {"Ce": {"effective_coordination_number": 4.36, "oxygen_bond_angstrom": 2.158, "share_of_its_oxygens_on_Si": 0.4, "share_of_its_oxygens_on_Hf": 0.6}, "Ta": {"effective_coordination_number": 5.43, "oxygen_bond_angstrom": 1.966, "share_of_its_oxygens_on_Si": 0.21, "share_of_its_oxygens_on_Hf": 0.73}}, "Si_O_Si_bridges": 42, "oxygens_on_one_Si": 12, "O_O_bonds": 0}, "structure_from_the_learned_potentials": {"cell_angstrom": [10.5, 10.5, 30.0], "elements": "Si O O Si Si O O O O Si O O O Si O Si O Si O O O O Si O Si Si Si Si O O Si O O O Si Si Si Si O O O O Si O O O Si O O O O O O O O Si O O O O O O O O O Si O Si O Si O Si O O O Hf O O Hf O Hf Hf Hf O O Hf Hf O Hf O O O Hf O Hf O O O O O Hf Hf O O Hf O Hf O O O O O O Hf Hf O O Hf O O O O O Hf O Hf O O O Hf O Hf O O O Hf Hf O O Hf O O O O O O Ta O O O O O O Ce Ta O O Ta O Ta O Ta O O Ta O Ce O O O O", "tags": "011110101110101011011100011100110011010010000101001111111101111000100001212211212121211222211211112122212211112111122122121122222212211212112121111111111111111111111111111", "positions_angstrom": [[6.169, 8.598, 8.682], [9.374, 8.95, 11.263], [9.971, 2.938, 10.173], [8.324, 9.662, 10.224], [7.505, 0.957, 12.273], [3.147, 6.063, 6.923], [1.342, 2.961, 13.476], [7.966, 6.501, 6.18], [5.046, 8.223, 9.862], [6.842, 6.976, 12.233], [9.772, 4.134, 12.496], [3.481, 0.656, 8.343], [6.359, 3.7, 14.461], [1.668, 5.991, 7.613], [7.084, 8.643, 19.05], [1.436, 3.488, 6.314], [7.134, 10.276, 11.171], [3.096, 0.08, 12.916], [7.749, 8.847, 8.874], [10.44, 1.7, 15.384], [5.112, 1.346, 10.333], [2.828, 7.363, 14.512], [9.06, 3.06, 6.66], [9.16, 4.525, 7.304], [2.323, 1.757, 8.53], [8.936, 3.584, 11.231], [5.44, 4.377, 13.216], [1.594, 6.294, 10.672], [2.502, 4.258, 5.301], [5.231, 5.897, 5.523], [8.972, 6.335, 10.091], [8.415, 4.823, 10.338], [0.892, 1.212, 9.052], [1.892, 6.64, 9.093], [4.178, 8.129, 11.257], [1.337, 1.695, 14.481], [6.396, 6.218, 6.667], [1.273, 7.026, 14.333], [6.425, 4.864, 7.604], [9.197, 1.808, 7.693], [5.388, 7.699, 12.278], [5.918, 7.503, 7.523], [6.14, 3.351, 7.027], [2.119, 2.193, 6.978], [5.834, 2.175, 8.097], [3.006, 2.716, 9.777], [3.899, 4.96, 5.95], [0.466, 7.937, 13.256], [10.445, 3.09, 5.719], [4.702, 3.563, 6.278], [3.416, 9.481, 11.759], [3.311, 1.518, 12.205], [1.663, 4.845, 11.47], [1.583, 0.335, 13.589], [4.256, 4.996, 14.12], [4.051, 2.358, 11.051], [4.836, 3.547, 11.911], [9.061, 0.489, 9.764], [7.493, 2.953, 6.145], [2.9, 7.085, 11.275], [7.67, 7.084, 10.812], [10.453, 6.549, 10.776], [2.449, 1.835, 15.644], [9.209, 6.753, 8.511], [0.376, 6.528, 6.692], [5.028, 0.92, 8.761], [7.898, 7.734, 13.269], [9.854, 1.72, 9.175], [5.696, 10.062, 8.261], [9.309, 6.097, 7.063], [1.32, 4.409, 7.674], [0.855, 4.347, 12.815], [7.231, 10.144, 22.881], [9.114, 10.252, 17.421], [1.977, 2.409, 24.647], [5.481, 3.78, 23.172], [5.532, 3.523, 21.081], [8.978, 0.996, 20.931], [3.733, 6.364, 24.274], [1.944, 6.15, 20.653], [1.981, 3.779, 23.174], [6.908, 8.3, 16.903], [8.98, 9.03, 23.174], [7.188, 0.575, 19.233], [5.484, 5.218, 24.698], [7.215, 2.137, 20.582], [0.177, 7.16, 20.578], [7.229, 7.618, 22.69], [0.233, 6.365, 24.274], [0.228, 7.617, 22.69], [8.981, 7.66, 24.647], [1.985, 0.92, 20.876], [3.184, 2.434, 17.353], [5.483, 10.469, 24.697], [1.957, 9.918, 19.255], [2.532, 4.428, 17.211], [1.966, 3.588, 20.998], [8.951, 6.146, 20.598], [1.978, 7.659, 24.649], [8.926, 8.662, 21.068], [1.98, 9.029, 23.176], [7.233, 6.365, 24.274], [3.726, 7.617, 22.691], [9.508, 2.619, 18.347], [0.231, 1.116, 24.272], [0.231, 10.143, 22.884], [0.261, 2.103, 20.454], [5.428, 6.26, 20.848], [5.392, 4.734, 17.198], [1.528, 2.747, 18.779], [0.227, 2.367, 22.688], [5.534, 8.822, 20.999], [3.908, 3.417, 19.135], [8.733, 4.633, 18.963], [7.214, 7.275, 20.585], [8.981, 10.468, 24.698], [3.724, 2.367, 22.688], [5.457, 4.792, 19.379], [0.233, 4.894, 22.885], [1.982, 10.468, 24.698], [5.317, 0.966, 20.682], [5.478, 2.41, 24.643], [3.806, 8.781, 19.17], [3.665, 7.339, 20.581], [1.984, 5.217, 24.699], [3.731, 1.116, 24.272], [8.978, 2.41, 24.643], [3.731, 4.894, 22.884], [5.479, 7.66, 24.646], [8.981, 3.781, 23.172], [8.988, 3.504, 20.807], [7.232, 1.117, 24.271], [3.73, 10.143, 22.884], [0.205, 0.454, 19.267], [9.858, 9.29, 15.096], [5.48, 9.031, 23.173], [3.598, 2.071, 20.622], [7.226, 2.369, 22.687], [5.594, 9.871, 17.436], [8.933, 10.001, 19.564], [8.982, 5.219, 24.698], [0.036, 8.382, 19.004], [7.232, 4.896, 22.882], [3.569, 0.791, 18.786], [7.084, 9.424, 15.319], [6.541, 5.436, 12.622], [9.332, 8.964, 13.223], [7.606, 1.825, 16.227], [5.078, 2.249, 16.633], [7.126, 5.941, 18.981], [3.674, 5.938, 18.988], [8.188, 4.429, 16.89], [8.776, 7.604, 17.107], [3.786, 6.058, 15.919], [9.303, 1.527, 16.862], [5.449, 7.184, 16.258], [6.315, 1.132, 13.315], [5.434, 10.009, 19.342], [8.806, 0.305, 13.066], [2.068, 4.657, 19.168], [1.923, 8.678, 20.963], [6.608, 3.61, 16.33], [6.987, 3.37, 18.978], [4.019, 10.241, 14.189], [10.394, 8.571, 16.754], [0.27, 5.292, 18.956], [5.681, 0.432, 15.229], [1.443, 9.587, 17.304], [7.872, 2.443, 11.66], [0.748, 7.12, 15.896], [1.033, 5.474, 13.949]]}, "structure_after_r2SCAN": {"cell_angstrom": [10.5, 10.5, 30.0], "elements": "Si O O Si Si O O O O Si O O O Si O Si O Si O O O O Si O Si Si Si Si O O Si O O O Si Si Si Si O O O O Si O O O Si O O O O O O O O Si O O O O O O O O O Si O Si O Si O Si O O O Hf O O Hf O Hf Hf Hf O O Hf Hf O Hf O O O Hf O Hf O O O O O Hf Hf O O Hf O Hf O O O O O O Hf Hf O O Hf O O O O O Hf O Hf O O O Hf O Hf O O O Hf Hf O O Hf O O O O O O Ta O O O O O O Ce Ta O O Ta O Ta O Ta O O Ta O Ce O O O O", "tags": "011110101110101011011100011100110011010010000101001111111101111000100001212211212121211222211211112122212211112111122122121122222212211212112121111111111111111111111111111", "positions_angstrom": [[6.169, 8.598, 8.682], [9.308, 8.938, 11.185], [9.964, 2.963, 10.143], [8.293, 9.688, 10.169], [7.393, 1.018, 12.086], [3.147, 6.063, 6.923], [1.165, 2.935, 13.286], [7.966, 6.501, 6.18], [5.013, 8.198, 9.819], [6.752, 6.958, 12.164], [9.617, 4.204, 12.414], [3.481, 0.656, 8.343], [6.159, 3.61, 14.346], [1.668, 5.991, 7.613], [6.865, 8.936, 18.703], [1.436, 3.488, 6.314], [7.05, 10.271, 11.052], [3.022, 0.044, 12.778], [7.749, 8.847, 8.874], [10.541, 1.694, 15.346], [5.079, 1.356, 10.325], [2.632, 7.49, 14.214], [9.06, 3.06, 6.66], [9.16, 4.525, 7.304], [2.323, 1.757, 8.53], [8.856, 3.616, 11.117], [5.346, 4.398, 13.108], [1.536, 6.291, 10.644], [2.502, 4.258, 5.301], [5.231, 5.897, 5.523], [8.928, 6.346, 10.065], [8.347, 4.834, 10.208], [0.892, 1.212, 9.052], [1.892, 6.64, 9.093], [4.107, 8.103, 11.185], [1.324, 1.693, 14.29], [6.396, 6.218, 6.667], [1.089, 7.057, 14.154], [6.425, 4.864, 7.604], [9.197, 1.808, 7.693], [5.295, 7.668, 12.225], [5.918, 7.503, 7.523], [6.14, 3.351, 7.027], [2.119, 2.193, 6.978], [5.834, 2.175, 8.097], [2.984, 2.747, 9.732], [3.899, 4.96, 5.95], [0.202, 7.922, 13.134], [10.445, 3.09, 5.719], [4.702, 3.563, 6.278], [3.34, 9.484, 11.596], [3.245, 1.52, 12.142], [1.576, 4.823, 11.392], [1.509, 0.301, 13.45], [4.186, 5.123, 13.947], [3.997, 2.368, 11.0], [4.733, 3.587, 11.821], [9.052, 0.511, 9.777], [7.493, 2.953, 6.145], [2.838, 7.061, 11.27], [7.599, 7.065, 10.764], [10.402, 6.556, 10.76], [2.591, 1.957, 15.268], [9.209, 6.753, 8.511], [0.376, 6.528, 6.692], [5.028, 0.92, 8.761], [7.75, 7.739, 13.217], [9.854, 1.72, 9.175], [5.696, 10.062, 8.261], [9.309, 6.097, 7.063], [1.32, 4.409, 7.674], [0.712, 4.363, 12.706], [6.929, 10.427, 22.449], [8.733, 10.287, 17.08], [1.675, 2.691, 24.214], [5.179, 4.063, 22.739], [5.378, 3.864, 20.656], [8.764, 1.28, 20.462], [3.431, 6.646, 23.842], [1.725, 6.407, 20.249], [1.679, 4.061, 22.741], [6.848, 8.593, 16.555], [8.678, 9.313, 22.742], [6.898, 0.862, 18.871], [5.182, 5.501, 24.265], [6.935, 2.459, 20.152], [-0.038, 7.416, 20.216], [6.927, 7.901, 22.258], [-0.069, 6.648, 23.842], [-0.074, 7.9, 22.257], [8.679, 7.942, 24.215], [1.535, 1.16, 20.366], [3.112, 2.741, 16.979], [5.181, 10.751, 24.264], [1.637, 10.177, 18.826], [2.341, 4.687, 16.811], [1.618, 3.852, 20.565], [8.719, 6.453, 20.172], [1.676, 7.941, 24.217], [8.646, 8.928, 20.672], [1.678, 9.312, 22.743], [6.931, 6.648, 23.841], [3.424, 7.9, 22.258], [9.33, 3.065, 18.08], [-0.071, 1.398, 23.839], [-0.071, 10.426, 22.451], [-0.095, 2.474, 19.952], [5.136, 6.57, 20.441], [5.133, 4.884, 16.83], [1.38, 3.0, 18.341], [-0.075, 2.65, 22.255], [5.213, 9.131, 20.56], [3.65, 3.722, 18.836], [8.521, 5.005, 18.526], [6.953, 7.546, 20.185], [8.679, 10.751, 24.265], [3.422, 2.65, 22.256], [5.201, 5.092, 18.981], [-0.069, 5.177, 22.452], [1.68, 10.75, 24.266], [4.988, 1.312, 20.248], [5.176, 2.693, 24.21], [3.474, 9.092, 18.748], [3.404, 7.641, 20.149], [1.682, 5.5, 24.267], [3.429, 1.399, 23.84], [8.676, 2.693, 24.211], [3.429, 5.176, 22.452], [5.177, 7.942, 24.213], [8.679, 4.064, 22.739], [8.666, 3.823, 20.436], [6.93, 1.399, 23.838], [3.428, 10.426, 22.452], [-0.176, 0.904, 18.491], [9.753, 9.423, 14.899], [5.178, 9.314, 22.741], [3.182, 2.304, 20.192], [6.924, 2.652, 22.255], [5.384, 10.078, 17.059], [8.614, 10.246, 19.173], [8.68, 5.501, 24.265], [-0.149, 8.75, 18.701], [6.93, 5.178, 22.449], [3.296, 1.054, 18.397], [6.982, 9.697, 14.959], [6.5, 5.411, 12.55], [9.122, 9.029, 13.104], [7.717, 2.086, 16.152], [5.036, 2.347, 16.591], [6.848, 6.226, 18.615], [3.429, 6.249, 18.531], [7.987, 4.842, 16.539], [8.617, 7.678, 16.885], [3.713, 6.334, 15.637], [9.39, 1.599, 16.806], [5.44, 7.396, 15.992], [6.13, 1.244, 13.018], [5.126, 10.328, 18.929], [8.678, 0.403, 12.908], [1.84, 4.939, 18.711], [1.644, 8.947, 20.563], [6.53, 3.727, 16.221], [6.75, 3.648, 18.484], [3.958, 10.175, 14.032], [10.222, 8.664, 16.512], [0.055, 5.61, 18.53], [5.51, 0.706, 14.953], [1.253, 9.787, 16.906], [7.763, 2.485, 11.46], [0.638, 7.207, 15.739], [0.916, 5.48, 13.853]]}, "run_times": ["melt and quench of 2 cells with the learned potential PET-MAD, 64 runs (171 atoms): 2,213 to 5,624 s each on 4 vCPUs (AMD EPYC, Intel Xeon).", "r²SCAN relaxation, 128 runs (171 atoms): 453 to 12,162 s each on 16 vCPUs (AMD EPYC, Intel Xeon).", "HSE06 single point, 4 runs (171 atoms): 829 to 1,451 s each on 16 vCPUs (Intel Xeon)."]}